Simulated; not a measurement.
{"subject": "a clean grain boundary", "material": "W (bcc)", "boundary": "Σ79 (10 7 3)[-111] symmetric tilt boundary", "method": "Plane-wave PAW DFT in our DFT code, at 0 K, without vibrations or spin–orbit coupling. The cell is a periodic bicrystal of 146 atoms, with two equivalent boundaries about 19 Å apart. r²SCAN relaxed its atoms (to 0.01 eV/Å, from a shaken start in place of the program's test for saddles) and its third vector, with the other two held at r²SCAN's bulk lattice. The boundary's energy is the bicrystal's excess over the perfect crystal, on the same k-points in the plane. The work of separation is the energy to part one boundary into two faces in the same repeat, so it has no plastic work and no larger reconstruction. The faces are as the cut leaves them, and may keep part of the boundary. r²SCAN relaxed the faces on a coarser mesh, and their energy is on the bicrystal's. The values in PBEsol and RPBE are single points on r²SCAN's structures, scaled evenly to each method's own bulk volume. The bicrystal's mesh has 54 k-points, a Gaussian smearing of 0.15 eV is extrapolated to none, and the smooth cutoff's middle is 450 eV in r²SCAN, 450 eV in PBEsol and 450 eV in RPBE. The search for lower electronic states was on for these energies.", "search": "Potentials only proposed the structures. 5,040 trials, many with annealing, varied the grains' slide and the boundary's number of atoms, in one coincidence cell alone. Most ran on the learned potential NEP89, and the learned potential PET-MAD ranked the best. The first two searches, which were independent, ended on the same energy. r²SCAN relaxed 4 candidates, and this is the lowest that ended soundly, or the simplest within 0.003 J/m² plus 0.7% of it. The cut is the weakest that the potential found among 83 flat and wavy ones, with the two weakest compared in r²SCAN.", "lab_check": "This sort missed its lab check, of clean boundaries in metals. The median of three of our higher-energy boundaries stood for a polycrystal. The energies were measured hot, and ours are at 0 K. Works of separation are unchecked.", "our_tests": "These are of samples from all our crystals. Of 62 boundaries searched again, about three times as long and from other seeds, 4 fell by 3 to 5% in energy and no other by over 1%. In 30, grains 1.7 times as thick changed the energy by 1.3% on average (at most 6.5%), and the excess volume by 0.03 Å (10% of its mean). Relaxing 13 again, with no symmetry and the program's own tolerances and test for saddles, left 12 within 0.5%, while one grain of the other transformed. On six, VASP's r²SCAN was within 3% of our DFT code's in the work of separation, and in the energy within 4%, or 0.003 J/m² for a twin of 0.02.", "geometry": {"relation": "The upper grain is the lower one turned by 180° about the boundary's normal.", "disorientation_deg": 34.0, "lower_grain's_directions": {"x": "[-111]", "y": "[4 -13 17]"}, "r²SCAN_lattice_constants_A": [3.169, 3.169, 3.169], "in_series": ["symmetric tilt about [-111], at 34.0° (the tilt angle, which is 0° on (110))"]}, "boundary_energy_J_m2": {"r²SCAN": 2.726, "PBEsol": 2.632, "RPBE": 2.438}, "work_of_separation_J_m2": {"r²SCAN": 4.85, "PBEsol": 5.03, "RPBE": 4.19}, "agreement": "The methods agree on the sign of the boundary's energy, and span 11% of r²SCAN's value. The methods agree on the sign of the work of separation, and span 17% of r²SCAN's value.", "r²SCAN_plain_faces": {"about": "r²SCAN relaxed the perfect crystal's slab, 14 Å thick or more and in its smallest repeat, at the flat cut on this plane that the potential found weakest. Where the grains' planes differ, it's the mean of their two slabs. The work to those faces is the work of that cleaving less the boundary's energy.", "work_of_cleaving_the_perfect_crystal_J_m2": 7.6, "work_of_separation_to_those_faces_J_m2": 4.88}, "r²SCAN_form": {"about": "A bond joins atoms within 3.83 Å. An atom is disturbed if its nearest shells, of twelve or more atoms, lie, as a root mean square, over a tenth of the shortest bond from their places in either grain. A hole's radius is the distance from its middle to the nearest nucleus. Counts are for one boundary.", "excess_volume_A3_per_A2": 0.32, "repeat_in_coincidence_cells": 1, "repeat's_area_A2": 63.1, "the_boundary's_plane_is": "a glide plane", "disturbed_atoms_per_nm2": 28.5, "net_bonds_missing_per_nm2": 9.5, "bonds_cut_in_separation_per_nm2": 53.9, "shortest_distances_A": {"bicrystal": {"W–W": 2.47}, "bulk": {"W–W": 2.74}}, "roomiest_hole's_radius_A": {"bicrystal": 2.17, "bulk": 1.77}}, "r²SCAN_sites": {"about": "The 12 most disturbed of the boundary's unlike sites, and then the bulk's.", "columns": ["element", "height_over_the_boundary_A", "in_each_repeat", "bonds", "shortest_bond_A", "mean_bond_A", "voronoi_volume_A3", "bader_charge_e"], "rows": [["W", 0.62, 2, 12, 2.57, 2.89, 16.4, -0.17], ["W", 0.57, 2, 12, 2.47, 2.84, 15.5, -0.15], ["W", 0.69, 2, 14, 2.65, 3.01, 17.4, 0.01], ["W", 1.07, 2, 14, 2.74, 3.09, 18.8, 0.07], ["W", 0.97, 2, 15, 2.68, 3.08, 17.9, 0.12], ["W", 1.76, 2, 14, 2.47, 3.01, 16.4, -0.06], ["W", 1.8, 2, 13, 2.57, 2.97, 17.0, -0.03], ["W", 2.46, 2, 13, 2.65, 2.96, 17.2, -0.01], ["W", 2.33, 2, 13, 2.61, 2.93, 16.8, 0.03], ["W", 2.08, 2, 14, 2.58, 2.95, 16.0, -0.01], ["W", 2.91, 2, 14, 2.62, 2.91, 15.7, 0.03], ["W", 3.31, 2, 14, 2.72, 2.93, 16.1, 0.03], ["W", "bulk", null, 14, 2.74, 2.93, 15.9, 0.0]]}, "r²SCAN_other_forms": [{"repeat_in_coincidence_cells": 1, "boundary_energy_J_m2": 2.751, "excess_volume_A3_per_A2": 0.32}, {"repeat_in_coincidence_cells": 1, "boundary_energy_J_m2": 2.808, "excess_volume_A3_per_A2": 0.3}], "r²SCAN_structure": {"about": "The relaxed bicrystal, in Cartesian Å. One boundary lies at z = 18.73, and the other at about 0.", "cell": [[2.744, 0.0, 0.0], [-0.915, 22.998, 0.0], [0.0, 0.0, 37.451]], "atoms": ["W 1.03 10.51 0.57", "W 1.90 3.62 0.62", "W -0.78 19.76 0.69", "W 0.23 13.04 0.97", "W 1.09 6.19 1.07", "W 1.29 22.40 1.76", "W -0.56 15.57 1.80", "W 0.21 8.59 2.08", "W 1.11 1.82 2.33", "W 1.10 17.98 2.46", "W 2.03 11.16 2.91", "W 0.18 4.31 3.04", "W 0.25 20.42 3.31", "W 1.15 13.63 3.52", "W 2.04 6.73 3.75", "W -0.66 22.93 4.16", "W 0.24 16.10 4.29", "W 1.13 9.22 4.58", "W 2.05 2.42 4.84", "W -0.68 18.55 5.05", "W 0.21 11.73 5.35", "W 1.13 4.88 5.57", "W 1.16 21.01 5.85", "W 2.06 14.20 6.07", "W 0.22 7.34 6.32", "W 1.15 0.51 6.63", "W 1.15 16.67 6.83", "W 2.05 9.82 7.09", "W 0.23 2.99 7.36", "W 0.24 19.13 7.60", "W 1.14 12.31 7.85", "W 2.05 5.46 8.10", "W -0.68 21.61 8.37", "W 0.23 14.78 8.60", "W 1.14 7.93 8.85", "W 2.06 1.09 9.13", "W -0.69 17.25 9.36", "W 0.22 10.41 9.60", "W 1.15 3.57 9.88", "W 1.15 19.71 10.13", "W 2.05 12.89 10.36", "W 0.23 6.04 10.63", "W 0.23 22.19 10.88", "W 1.14 15.36 11.13", "W 2.06 8.51 11.37", "W 0.24 1.68 11.64", "W 0.22 17.82 11.90", "W 1.13 10.99 12.10", "W 2.07 4.16 12.41", "W -0.69 20.29 12.66", "W 0.22 13.48 12.88", "W 1.16 6.62 13.16", "W 1.16 22.77 13.38", "W 2.05 15.95 13.67", "W 0.24 9.08 13.88", "W 1.16 2.28 14.14", "W 1.13 18.40 14.43", "W 2.03 11.57 14.57", "W 0.25 4.77 14.97", "W 0.22 20.87 15.20", "W 1.12 14.08 15.41", "W 2.10 7.19 15.68", "W 0.25 0.34 15.82", "W 0.27 16.51 16.26", "W 1.18 9.68 16.39", "W 2.08 2.91 16.64", "W 1.93 18.93 16.92", "W 0.08 12.10 16.97", "W 1.20 5.31 17.66", "W 1.14 21.46 17.76", "W 2.15 14.73 18.03", "W 0.39 7.88 18.10", "W 1.26 0.99 18.15", "W 0.80 12.49 19.30", "W -0.07 19.38 19.35", "W 2.61 3.24 19.42", "W 1.60 9.96 19.69", "W 0.74 16.81 19.79", "W 0.54 0.60 20.48", "W 2.39 7.43 20.53", "W 1.62 14.41 20.81", "W 0.72 21.18 21.06", "W 0.73 5.01 21.19", "W -0.20 11.84 21.63", "W 1.65 18.69 21.77", "W 1.58 2.58 22.04", "W 0.68 9.37 22.25", "W -0.21 16.27 22.48", "W 2.49 0.07 22.88", "W 1.59 6.90 23.02", "W 0.70 13.78 23.31", "W -0.22 20.58 23.57", "W 2.51 4.45 23.78", "W 1.61 11.27 24.07", "W 0.70 18.12 24.30", "W 0.67 1.98 24.57", "W -0.23 8.79 24.79", "W 1.61 15.66 25.04", "W 0.68 22.49 25.35", "W 0.68 6.33 25.55", "W -0.22 13.18 25.81", "W 1.60 20.01 26.08", "W 1.59 3.86 26.32", "W 0.69 10.69 26.57", "W -0.22 17.54 26.82", "W 2.51 1.39 27.09", "W 1.60 8.22 27.32", "W 0.69 15.07 27.58", "W -0.23 21.91 27.85", "W -0.23 5.75 28.09", "W 1.61 12.59 28.32", "W 0.68 19.42 28.60", "W 0.68 3.28 28.85", "W -0.22 10.11 29.08", "W 1.59 16.96 29.35", "W 1.59 0.81 29.61", "W 0.69 7.63 29.86", "W -0.23 14.49 30.10", "W 1.59 21.32 30.36", "W 1.61 5.17 30.62", "W 0.70 12.01 30.82", "W -0.24 18.83 31.13", "W 2.52 2.70 31.38", "W 1.61 9.52 31.60", "W 0.67 16.38 31.88", "W 0.67 0.23 32.10", "W -0.22 7.05 32.40", "W 1.59 13.91 32.61", "W 0.67 20.72 32.87", "W 0.70 4.60 33.16", "W -0.20 11.43 33.29", "W 1.58 18.23 33.70", "W 1.61 2.13 33.93", "W 0.71 8.92 34.14", "W -0.27 15.81 34.41", "W 1.58 22.65 34.54", "W 1.56 6.49 34.99", "W 0.65 13.32 35.12", "W -0.25 20.09 35.37", "W -0.10 4.07 35.65", "W 1.75 10.90 35.70", "W 0.63 17.69 36.38", "W 0.68 1.54 36.49", "W -0.32 8.26 36.76", "W 1.44 15.11 36.83", "W 0.57 22.01 36.88"]}, "run_times": ["search for the boundary's low forms, on the learned potential NEP89 (in LAMMPS) and the learned potential PET-MAD, 2 runs: 518 to 1,471 s each on 16 vCPUs (AMD EPYC, Intel Xeon).", "r²SCAN relaxation of the bulk, in our DFT code (1 atoms): 18 s on 16 vCPUs (AMD EPYC).", "r²SCAN relaxation of one form of the boundary, with single points of it and of the perfect crystal, in our DFT code, 4 runs (146 to 148 atoms): 565 to 1,544 s each on 32 vCPUs (AMD EPYC, AMD EPYC 9755, Intel Xeon).", "r²SCAN single points of the bicrystal and the perfect crystal, in our DFT code (146 atoms): 1,685 s on 32 vCPUs (AMD EPYC).", "search for the weakest cut, on the learned potential PET-MAD (146 atoms): 80 s on 16 vCPUs (Intel Xeon).", "r²SCAN relaxation and single point of the cleaved cell, in our DFT code, 2 runs (146 atoms): 7,093 to 7,487 s each on 32 vCPUs (AMD EPYC 9755).", "PBEsol relaxation of the bulk, in our DFT code (1 atoms): 13 s on 16 vCPUs (AMD EPYC).", "PBEsol single points of the bicrystal and the perfect crystal, in our DFT code (146 atoms): 71 s on one H100.", "PBEsol single point of the cleaved cell, in our DFT code (146 atoms): 52 s on one H100.", "RPBE relaxation of the bulk, in our DFT code (1 atoms): 14 s on 16 vCPUs (AMD EPYC).", "RPBE single points of the bicrystal and the perfect crystal, in our DFT code (146 atoms): 71 s on one H100.", "RPBE single point of the cleaved cell, in our DFT code (146 atoms): 56 s on one H100.", "r²SCAN single points of the bicrystal and the perfect crystal, in our DFT code, 2 runs (146 to 148 atoms): 99 to 100 s each on one H100.", "search for the perfect crystal's weakest flat cut, on the learned potential PET-MAD (56 atoms): 31 s on 8 vCPUs (AMD EPYC).", "r²SCAN relaxation and single point of the cleaved cell, in our DFT code (56 atoms): 55 s on one H100."]}